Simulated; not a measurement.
{"formula": "C6H7CdI2NO", "space_group": "P-1", "property": "band gap under pressure", "method": {"name": "r²SCAN+rVV10, from cells of slightly less and more volume with the shape and atoms relaxed, at 0 K", "program": "dft", "known_error": "In our tests of r²SCAN on nine mostly stiff crystals without moments, the gap's dE/d ln V was on average 1.0 eV from the measured one and its dE/dP 7 meV per GPa, though a soft crystal's error per GPa can be many times that."}, "notes": ["Its molecules, chains or layers are only weakly bound to one another, so the modulus, and any slope per GPa, is rough.", "The slopes leave out spin–orbit coupling, which can change them.", "The remaining notes are on the crystal's structure and ground state.", "The gap in r²SCAN+rVV10 is typically 20 to 30% too narrow, by our tests.", "With spin–orbit coupling a gap in r²SCAN+rVV10 is usually too narrow, so it needn't be nearer the real one than the gap without."], "caution": "Some of these results are doubtful; see the notes after them.", "values": {"gap_slope_with_pressure_meV_per_GPa": -82.8, "gap_slope_with_log_volume_eV": 0.9, "least_direct_gap_slope_with_log_volume_eV": 0.64, "hydrostatic_bulk_modulus_GPa": 10.9}, "structure": {"cell": {"a": 6.904, "b": 8.358, "c": 9.89, "alpha": 104.16, "beta": 96.58, "gamma": 102.86}, "sites": [["N", "2i", 0.1543, 0.2837, 0.203], ["H", "2i", 0.1446, 0.1768, 0.3695], ["H", "2i", 0.1655, 0.3989, 0.0408], ["H", "2i", 0.2412, 0.8519, 0.4837], ["H", "2i", 0.2579, 0.4628, 0.5518], ["H", "2i", 0.2824, 0.6933, 0.2077], ["H", "2i", 0.3716, 0.7724, 0.6067], ["H", "2i", 0.4929, 0.8465, 0.4759], ["Cd", "2i", 0.2462, 0.038, 0.9258], ["C", "2i", 0.1781, 0.2969, 0.3428], ["C", "2i", 0.1897, 0.4236, 0.1549], ["C", "2i", 0.24, 0.456, 0.44], ["C", "2i", 0.2535, 0.5837, 0.2494], ["C", "2i", 0.2805, 0.6041, 0.3953], ["C", "2i", 0.3505, 0.7777, 0.4972], ["O", "2i", 0.0929, 0.1287, 0.1111], ["I", "2i", 0.1722, 0.1853, 0.7132], ["I", "2i", 0.3657, 0.7324, 0.9056]], "relaxed_in": "r²SCAN+rVV10", "starting_structure": "a measured one from the Crystallography Open Database"}, "ground_state": {"method": "r²SCAN+rVV10", "program": "dft", "energy_above_hull_meV_per_atom": 239, "band_gap_eV": 2.95, "band_gap_with_spin_orbit_eV": 2.8, "magnetic_order": "none"}, "notes_on_the_results": {"notes": ["With 2% less and more volume (steps of 0.02 in ln V), and the shape and atoms relaxed, the pressure changes by +0.23 and −0.20 GPa, which is a bulk modulus of 10.9 GPa. Each 1% of volume changes a by 0.40%, b by 0.26% and c by 0.30%, and the angles too.", "The r²SCAN+rVV10 gap changes by −18 meV when squeezed and by +18 meV when stretched, so dE/d ln V is 0.90 eV and dE/dP is −82.8 meV per GPa.", "The least direct gap changes by −14 meV when squeezed and by +12 meV when stretched, so its dE/d ln V is 0.64 eV and its dE/dP is −59.0 meV per GPa.", "A slope of under 1 eV in the volume is within the method's error, so even its sign is unsure."]}, "run_times": {"this_property": ["r²SCAN+rVV10 relaxation in a fixed cell, 11 runs (36 atoms, 80 k-points): from 22 s (1 step) to 99 s (8 steps) on 16 vCPUs (AMD EPYC), summing to 9.6 min.", "r²SCAN+rVV10 single point with band energies, 3 runs (36 atoms, 24 k-points, bands at 81 k-points): 22 to 23 s each on 16 vCPUs (AMD EPYC), summing to 68 s.", "Together these used 2.9 vCPU-hours."]}}